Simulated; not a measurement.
{"formula": "Hf4Rh7Sn6", "space_group": "Im-3m", "property": "relaxed structure and formation energy", "method": {"name": "r²SCAN", "program": "dft", "known_error": "On alloys and other crystals with few anions or none in our tests, it missed measured formation enthalpies by 0.05 eV per atom and volumes by 1.5% on average. Its competing phases and elements may have used any of our builds. Put on one zero, their energies agreed within 0.13 meV per atom in nine of ten, but about one magnetic run in fifty ended in another state."}, "notes": ["A learned potential took the relaxation's first steps, and DFT finished it. No distortion of lower symmetry was looked for, except any that an order of spins or orbitals brings, so the crystal may be unstable against one.", "The values with spin–orbit coupling rest on a further run, with no atom moved. All the others leave it out.", "The hull is built from a list of measured and predicted phases of these elements, in the same method. Most of those were relaxed by a learned potential and then loosely by DFT, which in a few left the potential's cell as it was.", "In our tests the cohesive energies of 22 transition metals missed by 0.4 eV per atom on average, and a compound carries its elements' errors in proportion.", "The states at the Fermi level are averaged over about 0.1 eV.", "A label such as Rh1 counts that element's sites, in the structure's order.", "The formation energy is relative to hcp Hf, fcc Rh and grey Sn.", "Our list of phases has no other structure of this formula, so none was compared.", "r²SCAN puts grey tin, the reference for Sn, about 0.1 eV per atom too far below white tin, the metal (against the real difference in Mehl et al., arXiv:2010.07168). So a metal's formation energy can be about 0.1 eV too high for each Sn atom, as our fit to measured intermetallics also finds, with a wide scatter. That changes its energy above the hull only where elemental Sn is a competing phase."], "values": {"formation_energy_eV_per_atom": -0.625, "energy_above_hull_meV_per_atom": 142, "cohesive_energy_eV_per_atom": 5.51, "band_gap_eV": 0.0, "states_at_fermi_level_per_eV_per_atom": 0.41, "unenhanced_sommerfeld_coefficient_mJ_per_K2_per_mol_of_atoms": 0.97, "density_g_per_cm3": 11.59, "volume_Å3_per_atom": 18.09, "magnetic_order": "none", "formation_energy_with_spin_orbit_eV_per_atom": -0.624, "band_gap_with_spin_orbit_eV": 0.0, "states_at_fermi_level_with_spin_orbit_per_eV_per_atom": 0.4, "dimensions_of_bonding": 3, "is_polar": false, "nearest_neighbours_Å": {"Rh–Sn": 2.65, "Hf–Rh": 3.01}, "neighbours": {"Hf": "6 Rh at 3.01 Å and 6 Sn at 3.05 Å [distorted cuboctahedron]", "Rh1": "6 Sn at 2.65 Å [octahedron]", "Rh2": "4 Sn at 2.66 Å, 4 Rh at 3.01 Å and 4 Hf at 3.01 Å [cuboctahedron]", "Sn": "5 Rh (1 at 2.65 and 4 at 2.66 Å) and 4 Hf at 3.05 Å"}, "shortest_distances_of_other_pairs_Å": {"Sn–Sn": 3.21}, "lowest_mixture_of_other_formulas": [{"formula": "Hf2Rh3Sn2", "space_group": "R3m", "share_of_atoms": 0.824, "formation_energy_eV_per_atom": -0.844, "structure_is_by_analogy": true}, {"formula": "RhSn2", "space_group": "Fm-3m", "share_of_atoms": 0.176, "formation_energy_eV_per_atom": -0.407, "structure_is_by_analogy": true}], "energy_above_that_mixture_meV_per_atom": 142}, "structure": {"cell": {"a": 8.504}, "sites": [["Hf", "8c", 0.25, 0.25, 0.25], ["Rh", "2a", 0, 0, 0], ["Rh", "12d", 0.25, 0, 0.5], ["Sn", "12e", 0.3114, 0, 0]], "relaxed_in": "r²SCAN", "before_relaxation": {"source": "a guess, made by putting other elements into a known structure and scaling its cell", "space_group": "Im-3m", "cell": {"a": 8.643}, "sites": [["Hf", "8c", 0.25, 0.25, 0.25], ["Rh", "2a", 0, 0, 0], ["Rh", "12d", 0.25, 0, 0.5], ["Sn", "12e", 0.3182, 0, 0]]}}, "notes_on_the_results": {"notes": ["No lower state came from starting with parallel spins."]}, "run_times": {"relaxation_and_ground_state": ["The learned potential PET-MAD, first guess at the structure, which DFT may not use (17 atoms): 10 s on 4 vCPUs (Intel Xeon).", "r²SCAN single point, 5 runs (17 atoms): from 7 s (5×5×5 k-mesh, light settings) to 22 s (7×7×7 k-mesh) on 4 vCPUs (Intel Xeon), summing to 82 s.", "r²SCAN relaxation (17 atoms, 5×5×5 k-mesh, 6 steps): 9 s on 16 vCPUs (Intel Xeon).", "r²SCAN single point with band energies (17 atoms, 6×6×6 k-mesh, bands at 47 k-points): 16 s on 16 vCPUs (Intel Xeon).", "r²SCAN single point with density of states (17 atoms, 4×4×4 k-mesh, 8×8×8 k-mesh for the density of states): 28 s on 4 vCPUs (Intel Xeon).", "r²SCAN+SOC single point with density of states (17 atoms, 4×4×4 k-mesh, 8×8×8 k-mesh for the density of states): 55 s on 16 vCPUs (Intel Xeon).", "Together these used 29 vCPU-minutes."]}}